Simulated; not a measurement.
{"series": "Knocking atoms off Si(111), with one H on each top Si atom, then modified (added HCl: 1 in the cell, or 0.9 per nm²), along the normal", "what_changes": "the kicked atoms", "about": "These values are gathered from the members' own records, and the series may have further members that aren't given here. A pair of members is compared in the methods that have both. The methods disagree on it if two put it in opposite orders, each by more than any stated margin, and it's otherwise too close to tell if one is within that margin. Signs are counted likewise. A percentage is null where the mean size is within the margin. Agreement between methods doesn't show that they're right.", "quantities": [{"quantity": "the least kick that takes it off, in eV", "methods_and_checks": ["Molecular dynamics in r²SCAN in VASP, on few k-points, with each threshold found to within 3%. Where surfaces are compared, each has one site, chosen for its few bonds to the host, and beside a foreign atom if any is. It needn't be the easiest site. A group's atoms all get the same velocity, and the threshold for a recoil of just one of them could be quite different. A sample was searched again in other functionals. Three thresholds in r²SCAN were checked against electron-beam damage. A threshold's largest part is the energy to free an atom, which was checked by 24 elements' cohesive energies, without zero-point or spin–orbit terms. In r²SCAN those are a mean of 0.36 eV (6%) off, and the differences between elements 0.51 eV (25%), of which 94% have the right sign. The three thresholds meet the marks that were set beforehand, but those differences miss theirs, of 20%, so a comparison between elemental solids is rough."], "members": [{"member": "Cl from atom 72, with 1 bond to Si", "r²SCAN": 4.77}, {"member": "H from atom 73, with 1 bond to Si", "r²SCAN": 3.5}, {"member": "SiCl from atom 59, with 3 bonds to Si", "r²SCAN": 9.21}]}, {"quantity": "the frozen removal energy, in eV", "methods_and_checks": ["In VASP, on few k-points. The energy to take the kicked atoms far away with every atom frozen, theirs and the slab's, as single points on the r²SCAN structure. The slab and the free atoms are each neutral, and each the lowest that a few starting spins led to. The other methods start from r²SCAN's electronic states, and only rVV10 has long-range dispersion. Nothing relaxes, so it's more than a desorption energy. It can't be measured."], "members": [{"member": "Cl from atom 72, with 1 bond to Si", "r²SCAN": 4.16, "r²SCAN+rVV10": 4.27, "PBEsol": 4.43, "RPBE": 3.9, "HSE06": 4.16}, {"member": "H from atom 73, with 1 bond to Si", "r²SCAN": 3.46, "r²SCAN+rVV10": 3.47, "PBEsol": 3.47, "RPBE": 3.31, "HSE06": 3.45}, {"member": "SiCl from atom 59, with 3 bonds to Si", "r²SCAN": 6.3, "r²SCAN+rVV10": 6.54, "PBEsol": 6.13, "RPBE": 5.34, "HSE06": 6.42}], "agreement": {"margin": 0.1, "all methods": {"on_each_member's_sign": {"agree": 3, "disagree": 0}, "on_each_pair's_order": {"agree": 3, "disagree": 0}}, "r²SCAN+rVV10 against r²SCAN": {"on_each_member's_sign": {"agree": 3, "disagree": 0}, "on_each_pair's_order": {"agree": 3, "disagree": 0}, "mean_difference": 0.12, "mean_absolute_difference_as_percent_of_the_mean_size": 2.6, "mean_absolute_difference_in_changes_between_members_as_percent_of_their_mean_size": 8.1}, "PBEsol against r²SCAN": {"on_each_member's_sign": {"agree": 3, "disagree": 0}, "on_each_pair's_order": {"agree": 3, "disagree": 0}, "mean_difference": 0.0367, "mean_absolute_difference_as_percent_of_the_mean_size": 3.2, "mean_absolute_difference_in_changes_between_members_as_percent_of_their_mean_size": 15.5}, "RPBE against r²SCAN": {"on_each_member's_sign": {"agree": 3, "disagree": 0}, "on_each_pair's_order": {"agree": 3, "disagree": 0}, "mean_difference": -0.457, "mean_absolute_difference_as_percent_of_the_mean_size": 9.8, "mean_absolute_difference_in_changes_between_members_as_percent_of_their_mean_size": 28.5}, "HSE06 against r²SCAN": {"on_each_member's_sign": {"agree": 3, "disagree": 0}, "on_each_pair's_order": {"agree": 3, "disagree": 0}, "mean_difference": 0.0367, "mean_absolute_difference_as_percent_of_the_mean_size": 0.9, "mean_absolute_difference_in_changes_between_members_as_percent_of_their_mean_size": 4.6}}}]}